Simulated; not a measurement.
{"formula": "MgSnN", "space_group": "C2/m", "property": "relaxed structure and formation energy", "method": {"name": "r²SCAN+rVV10", "program": "dft", "known_error": "On layered crystals in our tests, it missed measured formation enthalpies by 0.08 eV per atom and volumes by 1.9% on average. Its competing phases and elements may have used any of our builds. Put on one zero, their energies agreed within 0.13 meV per atom in nine of ten, but about one magnetic run in fifty ended in another state."}, "notes": ["The values with spin–orbit coupling rest on a further run, with no atom moved. All the others leave it out.", "The hull is built from a list of measured and predicted phases of these elements, in the same method. Most of those were relaxed by a learned potential and then loosely by DFT, which in a few left the potential's cell as it was.", "The states at the Fermi level are averaged over about 0.1 eV.", "The formation energy is relative to hcp Mg, grey Sn and N₂ molecules.", "Our list of phases has no other structure of this formula, so none was compared."], "values": {"formation_energy_eV_per_atom": -0.458, "energy_above_hull_meV_per_atom": 129, "cohesive_energy_eV_per_atom": 3.82, "band_gap_eV": 0.0, "states_at_fermi_level_per_eV_per_atom": 0.17, "unenhanced_sommerfeld_coefficient_mJ_per_K2_per_mol_of_atoms": 0.41, "density_g_per_cm3": 4.84, "volume_Å3_per_atom": 17.95, "magnetic_order": "none", "formation_energy_with_spin_orbit_eV_per_atom": -0.455, "band_gap_with_spin_orbit_eV": 0.0, "states_at_fermi_level_with_spin_orbit_per_eV_per_atom": 0.17, "dimensions_of_bonding": 2, "is_polar": false, "nearest_neighbours_Å": {"Mg–N": 2.05, "Sn–N": 2.09}, "neighbours": {"Mg": "4 N (3 at 2.05 and 1 at 2.20 Å) [MgN₄, with angles of 99, 117 and 118°]", "Sn": "1 N at 2.09 Å", "N": "4 Mg (3 at 2.05 and 1 at 2.20 Å) and 1 Sn at 2.09 Å [NMg₄Sn trigonal bipyramid]"}, "shortest_distances_of_other_pairs_Å": {"Mg–Mg": 2.76, "Mg–Sn": 3.15, "Sn–Sn": 3.51}, "lowest_mixture_of_other_formulas": [{"formula": "Mg3N2", "space_group": "Ia-3", "share_of_atoms": 0.417, "formation_energy_eV_per_atom": -0.961, "structure_is_from": "the Materials Project"}, {"formula": "MgSnN2", "space_group": "Pna2_1", "share_of_atoms": 0.333, "formation_energy_eV_per_atom": -0.56, "structure_is_from": "the Materials Project"}, {"formula": "Sn", "share_of_atoms": 0.25}], "energy_above_that_mixture_meV_per_atom": 129}, "structure": {"cell": {"a": 6.075, "b": 3.513, "c": 10.312, "beta": 101.87}, "sites": [["Mg", "4i", 0.1343, 0, 0.4069], ["Sn", "4i", 0.2829, 0, 0.8326], ["N", "4i", 0.2105, 0, 0.6252]], "relaxed_in": "r²SCAN+rVV10", "before_relaxation": {"source": "a calculated one from the Alexandria database", "space_group": "C2/m", "cell": {"a": 6.14, "b": 3.567, "c": 10.539, "beta": 99.54}, "sites": [["Mg", "4i", 0.141, 0, 0.4081], ["Sn", "4i", 0.2605, 0, 0.8267], ["N", "4i", 0.2019, 0, 0.6229]]}}, "notes_on_the_results": {"notes": ["DFT reaches this structure both by itself and after a learned potential has taken the relaxation's first steps. No distortion of lower symmetry was looked for, except any that an order of spins or orbitals brings, so the crystal may be unstable against one.", "The crystal's structure is within 0.1 Å of space group R-3m.", "Through its 4 N, Mg shares edges with 3 Mg, and corners with 6 Mg (Mg–N–Mg 117 to 118°). That count leaves out Sn.", "The strongest bonds, judged by their lengths, form layers, and the shortest contact between those is Sn–Sn at 3.89 Å.", "No moments survive from a start with parallel spins."]}, "run_times": {"relaxation_and_ground_state": ["The learned potential PET-MAD, first guess at the structure, which DFT may not use (6 atoms): 12 s on 4 vCPUs (AMD EPYC).", "r²SCAN+rVV10 single point, 4 runs (6 atoms): from 5 s (98 k-points, spin-polarised) to 8 s (300 k-points, spin-polarised, light settings) on 4 vCPUs (AMD EPYC), summing to 24 s.", "r²SCAN+rVV10 relaxation, 6 runs (6 atoms): from 7 s (363 k-points, 2 steps) to 20 s (784 k-points, 8 steps) on 16 vCPUs (AMD EPYC), summing to 71 s.", "r²SCAN+rVV10 relaxation (6 atoms, 128 k-points, 4 steps): 13 s on 4 vCPUs (AMD EPYC).", "r²SCAN+rVV10 single point with band energies (6 atoms, 432 k-points, bands at 551 k-points): 7 s on 16 vCPUs (AMD EPYC).", "r²SCAN+rVV10 single point with density of states (6 atoms, 192 k-points, 1,536-point k-mesh for the density of states): 10 s on 16 vCPUs (AMD EPYC).", "r²SCAN+rVV10+SOC single point with density of states (6 atoms, 192 k-points, 1,536-point k-mesh for the density of states): 25 s on 16 vCPUs (Intel Xeon).", "Together these used 33 vCPU-minutes."]}}